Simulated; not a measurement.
{"property": "XPS core-level shifts at a defect", "host": "wurtzite ZnO", "formula": "ZnO", "space_group": "P6_3mc", "defect": "In on a site of Zn", "symbol": "In_Zn(+1)", "charge": 1, "series": ["Core-level shifts of the host's atoms around a guest on a site of Zn in wurtzite ZnO"], "method": "Every value is calculated by DFT, and not measured, in the plane-wave PAW program VASP 6.6.1. The cell has 140 sites, on a lattice from r²SCAN in our DFT code, with one mean-value k-point, a cutoff of 410 eV, a finer grid for the density than usual and the PAW files In_d, O and Zn. The start is the lowest state of this charge in an earlier search of many sites, shapes and spins, in r²SCAN and HSE06. Its relaxation is in the meta-GGA r²SCAN, as a closed shell. That state's bonds, charges and core levels are used to choose at most three atoms, within 5.5 Å of the defect. On that structure, r²SCAN, the screened hybrid HSE06 and the GGA PBEsol give each one's binding energy as the difference of two total energies (ΔSCF), without and with a whole core hole. Its electron leaves the cell, the valence electrons relax, and the atoms and the other core electrons are held. The hole has no spin, and there is no spin–orbit coupling. Such an energy holds a constant of the PAW file, so only its shift is given, from a reference in the same supercell. Our own code aligns each cell with the perfect one by its far atoms' core levels, and takes out the potential of a charged defect's images, as Kumagai and Oba's point charges (Phys. Rev. B 89, 195205) in the crystal's calculated static permittivity. Bader charges are from critic2, with the smooth valence density summed in the whole density's basins, so they can differ from all-electron ones. The warm-ups start from neutral atoms' density, which in a charged cell draws a harmless warning from VASP's mixer (BRMIX).", "definitions": "A positive shift is to a higher binding energy. It's that between two peaks of one sample, with one Fermi level, in the limit of few defects. A defect that moves the Fermi level also moves all the peaks together, which isn't counted. A charged defect's own potential is counted, with no screening by free carriers or by a nearby defect of the other sign. The initial-state part is from the Kohn–Sham core level in the ground state, and the screening part is the rest, which is negative where the electrons screen the hole better than at the reference. The final state is the one that an SCF with a closed shell reached, and there are no satellites, widths or intensities. Few atoms lie beside a dilute defect, so a shift doesn't show that its peak could be seen. A small v is a vacancy.", "lab_check": "This method missed its lab check, whose mark was a mean miss of 25%. On 36 shifts of a host's atom with one or two known bonds changed, r²SCAN's mean miss was 0.63 eV, or 56% of the measured shifts' mean size (59% in HSE06 and 52% in PBEsol). Of the 34 that were measured at 0.3 eV or more, it gave 33 the right sign and 1 almost no shift, but it gave the smaller shift of Si–H in silicon the wrong sign. All are lines of O, C, Si, Ge or As, so no metal's line was checked, and none was measured at a lone defect in a bulk crystal. They are of the same bond at a surface, at an interface or in a film, where its strain, screening and charge differ. Our shift was too large in 13 of the 14 where our defect was charged (mostly O–H), and too small in 15 of the 22 where it was neutral. On 6 shifts between two forms of a guest, mostly in heavily doped or implanted samples, r²SCAN's mean miss was 2.55 eV (89%), with every sign right. Most of that miss is from two shifts in SiO₂ between forms of opposite charge, which it made about 2.5 times too large.", "known_error": "In our tests in r²SCAN, a cell about twice as large moved 35 shifts at 16 charged defects by a mean 0.02 eV (1.5% of their mean size) and at most 0.08, and 12 shifts at 6 neutral ones by a mean 0.04 eV (6%) and at most 0.15, at a deep defect in silicon. A cutoff of 600 eV with harder PAW files for the light elements moved 20 shifts by a mean 0.01 eV (0.7%). Like atoms' core levels in the perfect cells differ by up to 0.04 eV, and mostly by under 0.01, so a shift of under 0.1 eV means little. Searching 61 defects again, with three times the random moves, found a lower state at 7 of their 183 stable charges (4%).", "notes": ["In's own line isn't given, as this defect is the reference for In's other forms in this crystal."], "lines": [{"line": "O 1s", "atom": "O2", "which": "the O whose bonds the defect changes most, or one of several such, which is on or near a site of its own, 2.1 Å from the nearest part of the defect", "neighbours_in_r²SCAN": "3 Zn at 2.00 to 2.02 Å and 1 In at 2.06 Å", "Bader_charge_in_r²SCAN_e": -1.26, "against": "the line of O in the perfect crystal", "shift_eV": {"r²SCAN": 0.79, "HSE06": 0.86, "PBEsol": 0.72}, "agreement_between_methods": "The three methods agree on the sign. They span 0.14 eV, or 18% of their mean size.", "parts_in_r²SCAN_eV": {"initial_state": 0.87, "screening": -0.08}, "alignment_and_images_included_in_r²SCAN_eV": 0.48, "reference_sites_in_r²SCAN": [{"neighbours": "4 Zn at 1.97 to 1.98 Å", "Bader_charge_e": -1.27}]}, {"line": "Zn 2p", "atom": "Zn7", "which": "of the Zn at and around the defect, the one with the largest initial-state shift, which is on or near a site of its own, 3.3 Å from the nearest part of the defect", "neighbours_in_r²SCAN": "4 O at 1.95 to 2.02 Å", "Bader_charge_in_r²SCAN_e": 1.27, "against": "the line of Zn in the perfect crystal", "shift_eV": {"r²SCAN": 0.5, "HSE06": 0.52, "PBEsol": 0.47}, "agreement_between_methods": "The three methods agree on the sign. They span 0.05 eV, or 10% of their mean size.", "parts_in_r²SCAN_eV": {"initial_state": 0.51, "screening": -0.01}, "alignment_and_images_included_in_r²SCAN_eV": 0.47, "reference_sites_in_r²SCAN": [{"neighbours": "4 O at 1.97 to 1.98 Å", "Bader_charge_e": 1.27}]}], "structure_in_r²SCAN": {"shape": "One In lies on a 4-fold site of Zn, with 4 O at 2.06 to 2.07 Å.", "largest_force_eV_per_Å": 0.02, "triplet_above_the_closed_shell_at_this_structure_and_k_point_eV": 1.99, "nearest_and_most_shifted_atoms": {"columns": "atom, x, y and z (Å from the defect's middle), Bader charge (e), and initial-state shift (eV; O 1s and Zn 2p) from its own site in the perfect crystal, or for one of the defect's own atoms from its reference", "rows": ["In1 0.000 0.000 0.000 +1.80 –", "O2 0.000 -1.961 -0.620 -1.26 +0.87", "O3 1.698 0.982 -0.619 -1.26 +0.87", "O4 -1.698 0.982 -0.619 -1.26 +0.87", "O5 0.000 0.002 2.073 -1.27 +0.86", "O6 0.000 0.003 -3.118 -1.28 +0.56", "Zn7 0.001 -1.917 -2.637 +1.27 +0.51", "Zn8 -1.661 0.962 -2.638 +1.27 +0.51", "Zn9 1.662 0.963 -2.637 +1.27 +0.51", "Zn10 0.000 -1.911 2.693 +1.27 +0.49", "Zn11 1.654 0.960 2.693 +1.27 +0.49", "Zn12 -1.654 0.960 2.694 +1.27 +0.49", "Zn13 -1.646 2.872 0.047 +1.27 +0.48", "Zn14 3.310 -0.009 0.048 +1.27 +0.49", "Zn15 -3.310 -0.009 0.048 +1.27 +0.49", "Zn16 1.647 2.872 0.048 +1.27 +0.48"]}, "primitive_cell_Å": ["3.2354 0.0000 0.0000", "-1.6177 2.8020 0.0000", "0.0000 0.0000 5.2115"], "supercell_matrix": [[2, 4, -1], [1, -3, -1], [-4, -3, -1]], "nearest_image_Å": 12.4}, "run_times": ["r²SCAN relaxation in VASP, with core levels and a triplet's single point (140 atoms): 555 s on 16 vCPUs (AMD EPYC).", "r²SCAN relaxation of the perfect cell in VASP, with core levels (140 atoms): 606 s on 16 vCPUs (AMD EPYC).", "r²SCAN single point in VASP, and its Bader charges in critic2, 2 runs (140 atoms): 505 to 525 s each on 16 vCPUs (AMD EPYC, Intel Xeon).", "r²SCAN single points without a core hole and with each, in VASP, from a semilocal warm-up, 3 runs (140 atoms): 648 to 935 s each on 16 vCPUs (AMD EPYC).", "HSE06 single point without a core hole, in VASP, from a semilocal warm-up, 2 runs (140 atoms): 999 to 1,168 s each on 16 vCPUs (AMD EPYC, Intel Xeon).", "HSE06 single point with a core hole, in VASP, from a semilocal warm-up, 4 runs (140 atoms): 1,057 to 1,996 s each on 16 vCPUs (AMD EPYC, Intel Xeon).", "PBEsol single points without a core hole and with each, in VASP, from a semilocal warm-up, 3 runs (140 atoms): 512 to 592 s each on 16 vCPUs (AMD EPYC).", "PBEsol single point without a core hole, in VASP, from a semilocal warm-up (140 atoms): 241 s on 16 vCPUs (AMD EPYC)."]}